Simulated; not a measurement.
{"formula": "Y5PdAl4", "space_group": "P4/mmm", "property": "surface energy and work function", "of": {"face": "(1 0 0)", "terminations": ["5 Y, with PdAl4 at 1.79 Å beneath it as cut", "PdAl4, with 5 Y at 1.79 Å beneath it as cut"]}, "method": {"name": "r²SCAN on a slab", "program": "dft", "known_error": "In our r²SCAN tests, work functions were 0.2 eV too low on average and up to 0.7 (37 faces of 16 crystals), and five elements' mean surface energies within 21% of measurement; compounds' are untested."}, "notes": ["The surface stress is rough: in our test on one face of a metal, it went from 0.8 to 1.9 N/m with the mesh and the thickness.", "The cut breaks 24.9 Y–Al (3.11 to 3.13 Å), 7.8 Y–Y (3.58 Å), 6.2 Y–Pd (3.04 Å) and 1.6 Pd–Pd (3.58 Å) bonds per nm², for the two new faces together.", "The slab's two sides differ, so its energy and stress are their means, and any pair of numbers is in the order of the terminations.", "The slab is bare and stoichiometric. A learned potential (PET-OMat) chose its cut and starting positions, from which r²SCAN relaxed it, with its middle held. A reconstruction may have been missed, and no other thickness was tried."], "structure": {"cell": {"a": 3.578, "c": 17.968}, "sites": [["Y", "1a", 0, 0, 0], ["Y", "2g", 0, 0, 0.2025], ["Y", "2g", 0, 0, 0.4059], ["Pd", "1d", 0.5, 0.5, 0.5], ["Al", "2h", 0.5, 0.5, 0.101], ["Al", "2h", 0.5, 0.5, 0.3035]], "relaxed_in": "r²SCAN", "starting_structure": "a calculated one from the Alexandria database", "slab": {"atoms": 30, "thickness_A": 10.7, "surface_cell": {"a": 3.58, "b": 17.97, "gamma": 90.0}}}, "values": {"mean_surface_energy_J_per_m2": 1.47, "work_function_eV": [3.37, 4.09], "mean_tensile_surface_stress_averaged_over_directions_N_per_m": 0.9, "outer_atoms_move_out_from_slab_middle_A": [{"Y": {"least": -0.08, "greatest": 0.03}}, {"Pd": -0.35, "Al": -0.12}]}, "ground_state": {"method": "r²SCAN", "program": "dft", "energy_above_hull_meV_per_atom": 41, "magnetic_order": "none"}, "run_times": {"this_property": ["The learned potential PET-OMat, first guess at the structure, which DFT may not use (10 atoms): 7 s on 4 vCPUs (AMD EPYC).", "The learned potential PET-OMat, screening and relaxations of candidate slabs, 3 runs (at most 112 atoms): from 22 s (1 face) to 2.4 min (15 faces) on 16 vCPUs, summing to 3.4 min.", "r²SCAN relaxation in a fixed cell, 5 runs (cell with vacuum): from 8 s (10 atoms, 121 k-points, 3 steps) to 1.9 min (100 atoms, 12 k-points, 5 steps) on 16 vCPUs, summing to 3.9 min.", "r²SCAN single point, 7 runs: from 8 s (10 atoms, 1,024 k-points) to 4.1 min (20 atoms, 624 k-points) on 16 vCPUs, summing to 9.0 min.", "r²SCAN single point, 2 runs (10 atoms, 256 k-points, cell with vacuum): 66 to 87 s each on 4 vCPUs (Intel Xeon).", "Together these used 4.5 vCPU-hours.", "These runs were for 5 cuts of its faces together."]}}